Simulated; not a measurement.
{"formula": "CrGa4", "space_group": "Im-3m", "property": "Seebeck coefficient against doping and temperature", "of": {"carriers": "electrons"}, "method": {"name": "Boltzmann equation at a constant relaxation time, on HSE06's bands with spin–orbit coupling, as our own script fitted them to its levels and r²SCAN's", "program": "The DFT code and BoltzTraP2 26.3.1", "known_error": "In our tests on five undoped semimetals at 300 K, it had the wrong sign in two, and missed the measured coefficients by 8 to 79 μV/K, while it gave another, Fe₂VAl, a false gap of about 1 eV. In later tests with the DFT code on ScAs and WSi₂, whose bands overlap by over 1 eV, it had the right signs, and missed their small coefficients by up to 7 μV/K. Our only test on a doped crystal whose bands overlap by over 0.1 eV in r²SCAN was Cu₃SbSe₄, which is really a semiconductor, and there it missed measured coefficients by up to 370 μV/K."}, "notes": ["BoltzTraP2 interpolated the bands from 566 k-points that symmetry leaves distinct, and misses further points near the edges by about 1 meV.", "Each mass is that of one parabolic band with as many electrons and the same conductivity or Seebeck coefficient. Those are of the electrons alone, and count the undoped crystal's own among them.", "While one sign of carrier conducts, the coefficient depends on how the relaxation time changes with energy, and not on its length. The second set of values has scattering in proportion to the density of states, which in doped crystals missed measurements by more, nearly always falling short, and sometimes had the wrong sign. Among undoped semimetals it had the measured sign in CoSi, NbP, NbAs, TaAs and ScAs, but on r²SCAN's bands not in Fe₂VAl.", "Doping only moves the Fermi level in the static crystal's bands, which is crude at 10²¹ per cm³. Phonon drag and polarons are left out, and whether the crystal can be so doped or so heated isn't calculated."], "caution": "Some of these results are doubtful; see the notes after them.", "structure": {"cell": {"a": 5.6}, "sites": [["Cr", "2a", 0, 0, 0], ["Ga", "8c", 0.25, 0.25, 0.25]], "relaxed_in": "r²SCAN", "starting_structure": "a calculated one from the Materials Project"}, "values": {"net_doping_per_cm3": [1e+18, 1e+19, 1e+20, 1e+21], "seebeck_coefficient_microvolt_per_K": {"300 K": [22, 21, 13, -17], "600 K": [28, 26, 8, -34], "900 K": [23, 21, 1, -49]}, "seebeck_coefficient_with_scattering_by_density_of_states_microvolt_per_K": {"300 K": [-20, -21, -31, -3], "600 K": [-44, -44, -48, -6], "900 K": [-55, -55, -55, -11]}, "conductivity_over_relaxation_time_1e18_per_ohm_m_s": {"300 K": [31, 31, 28, 93], "600 K": [34, 34, 32, 93], "900 K": [39, 39, 39, 91]}, "undoped_seebeck_coefficient_microvolt_per_K": {"300 K": 22, "600 K": 28, "900 K": 23}, "undoped_seebeck_coefficient_with_scattering_by_density_of_states_microvolt_per_K": {"300 K": -20, "600 K": -44, "900 K": -55}, "undoped_conductivity_over_relaxation_time_1e18_per_ohm_m_s": {"300 K": 31, "600 K": 34, "900 K": 39}, "undoped_carriers_of_each_sign_per_cm3": {"300 K": 1.3e+20, "600 K": 1.6e+20, "900 K": 2e+20}, "fermi_level_above_the_conduction_band_bottom_eV": {"300 K": [0.21, 0.21, 0.25, 0.67], "600 K": [0.23, 0.23, 0.27, 0.67], "900 K": [0.25, 0.25, 0.29, 0.66]}, "conductivity_mass_in_electron_masses": {"300 K": [0.25, 0.26, 0.26, 0.3], "600 K": [0.26, 0.26, 0.26, 0.3], "900 K": [0.26, 0.26, 0.26, 0.31]}, "seebeck_mass_in_electron_masses": {"300 K": [0.38, 0.38, 0.4, 0.56], "600 K": [0.43, 0.43, 0.46, 0.56], "900 K": [0.48, 0.48, 0.49, 0.57]}, "highest_power_factor_over_relaxation_time_1e10_W_per_m_K2_s": {"300 K": 4.4, "600 K": 12, "900 K": 23}, "doping_at_that_power_factor_per_cm3": {"300 K": 4e+20, "600 K": 5e+20, "900 K": 8e+20}, "seebeck_coefficient_at_that_power_factor_microvolt_per_K": {"300 K": -32, "600 K": -47, "900 K": -53}, "overlap_of_these_bands_eV": 0.34}, "ground_state": {"method": "r²SCAN", "program": "dft", "energy_above_hull_meV_per_atom": 0, "magnetic_order": "none"}, "notes_on_the_results": {"notes": ["The bands are r²SCAN's, corrected by a fit to HSE06's own levels at 55 k-points. Near the edges the fit misses a point that is left out of it by about 7 meV, on average.", "The bands have an overlap of 0.34 eV, against an overlap of 0.44 eV in r²SCAN with spin–orbit coupling. A narrow gap or an overlap can change much with the method, and these results with it.", "Within 0.3 eV of their bottom, the conduction bands have minima at Γ (one valley).", "If the real crystal has a gap, even HSE06 may leave it too narrow or closed, since the structure was relaxed without one, which can move the bonds that set it.", "The undoped crystal's own electrons and holes change the coefficient by 10 μV/K or more up to 10²⁰ per cm³ at 300 K, up to 10²⁰ at 600 K and up to 10²⁰ at 900 K, and the second set's often at heavier doping and lower temperature too. Those values, of which some even have their sign reversed, hang on the overlap, and on giving electrons and holes the same relaxation time.", "The undoped values hang on the overlap, and the coefficient above all on the assumption that electrons and holes have the same relaxation time. At 300, 600 and 900 K the two sets disagree even in its sign, so the bands alone don't settle it.", "The highest power factor is sought among the dopings of 10¹⁷ to 10²¹ per cm³ that give the coefficient the carriers' own sign, and leave the Fermi level within 0.5 eV of the overlap. At 300, 600 and 900 K its coefficient is under 100 μV/K in size, so the carriers' own conduction of heat would leave a poor thermoelectric."]}, "run_times": {"this_property": ["r²SCAN+SOC single point with band energies, 3 runs (5 atoms, 9×9×9 k-mesh): from 14 s (bands at 8 k-points) to 17 s (bands at 29 k-points) on 4 vCPUs (AMD EPYC), summing to 46 s.", "r²SCAN+SOC single point with band energies, 6 runs (5 atoms, 9×9×9 k-mesh): from 10 s (bands at 45 k-points) to 13 s (bands at 129 k-points) on 16 vCPUs (AMD EPYC), summing to 70 s.", "Gaussian-process model of a hybrid's correction to the bands, 3 runs: 2 to 3 s each on 4 vCPUs (AMD EPYC), summing to 8 s.", "HSE06+SOC single point with band energies, 2 runs (5 atoms, 4×4×4 k-mesh, light settings): 3.4 min (bands at 20 k-points) and 6.1 min (bands at 27 k-points) on 16 vCPUs (AMD EPYC).", "BoltzTraP2, band interpolation and Boltzmann transport (5 atoms, 8 bands, 566 irreducible k-points): 24 s on 4 vCPUs (AMD EPYC).", "BoltzTraP2, band interpolation and search for valleys (5 atoms, 8 bands, 566 irreducible k-points): 22 s on 4 vCPUs (AMD EPYC).", "Together these used 2.9 vCPU-hours."]}}